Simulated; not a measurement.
{"formula": "MoIr3Al2", "space_group": "P4/mmm", "property": "Mössbauer parameters", "of": {"nucleus": "193Ir"}, "method": {"name": "r²SCAN", "program": "dft", "known_error": "These runs use's own PAW data, which differ from the ground state's."}, "notes": ["Spin–orbit coupling is left out, which can move the gradients at and beside Ir. In our tests it moved some heavy elements' by next to nothing, and Bi's in Bi₂Se₃ by over half."], "values": {"sites": {"Ir1": {"isomer_shift_mm_per_s": -0.31, "quadrupole_splitting_mm_per_s": 2.81, "Vzz_1e21_V_per_m2": 18.2, "asymmetry": 0, "Vzz_axis": "along c"}, "Ir2": {"isomer_shift_mm_per_s": 0.4, "quadrupole_splitting_mm_per_s": 1.09, "Vzz_1e21_V_per_m2": 7.04, "asymmetry": 0, "Vzz_axis": "along c"}}, "mean_isomer_shift_mm_per_s": 0.17}, "structure": {"cell": {"a": 2.882, "c": 10.006}, "sites": [["Mo", "1a", 0, 0, 0], ["Ir", "1d", 0.5, 0.5, 0.5], ["Ir", "2h", 0.5, 0.5, 0.1868], ["Al", "2g", 0, 0, 0.3437]], "relaxed_in": "r²SCAN", "starting_structure": "a calculated one from the Alexandria database"}, "ground_state": {"method": "r²SCAN", "program": "dft", "energy_above_hull_meV_per_atom": 21, "magnetic_order": "none"}, "notes_on_the_results": {"notes": ["The parameters are for atoms at rest. Velocities are for the γ ray of 73 keV. The splitting has the sign of eQVzz, for the ground level's tabulated quadrupole moment Q of +751 mb (Stone, IAEA, INDC(NDS)-0833, 2021). A site's number counts its element's sites in the structure's order.", "By Löwdin's projections in the DFT code, Ir1's d orbitals hold 8.21 electrons, and dxy + dx²−y² − (dxz + dyz)/2 − dz² is 0.00, with z along the axis of Vzz; Ir2's d orbitals hold 8.02 electrons, and dxy + dx²−y² − (dxz + dyz)/2 − dz² is −0.03, with z along the axis of Vzz. These counts move charge from anions to cations, so they compare only between sites with like neighbours, and to about 0.03 electron. A positive imbalance makes Vzz more positive, but uneven p orbitals, which aren't counted, often outweigh it.", "The isomer shift is against Ir metal, from the density at the nucleus by a straight line that is fitted to the measured shifts of 7 sites. So few sites make the known error itself unsure, and five of them are complex ions, which we calculated in salts of our own choice."]}, "run_times": {"this_property": ["r²SCAN single point with electric field gradients (6 atoms, 4,704 k-points): 30 s on 4 vCPUs (Intel Xeon).", "r²SCAN single point with electric field gradients on a coarser k-mesh as a check (6 atoms, 2,312 k-points): 13 s on 4 vCPUs (Intel Xeon).", "r²SCAN single point (6 atoms, 1,014 k-points): 10 s on 4 vCPUs (AMD EPYC).", "Together these used 3.5 vCPU-minutes."]}}